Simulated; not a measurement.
{"formula": "Li3Bi7S12", "space_group": "C2/m", "property": "orbital make-up of the electronic states", "method": {"name": "r²SCAN, with Löwdin's projections of the states", "program": "our DFT code", "known_error": "In our tests on 61 crystals, our DFT code and VASP agreed within 0.05 eV on a centre and 1 point on a share nine times in ten, but another choice of orbitals often changes a share by 10 to 60% of itself, and typically moves a centre by 0.1 eV, or by 0.3 for an early metal's d and 0.7 for a metal's p."}, "notes": ["Our DFT code projects the states on free atoms' orbitals, made orthogonal by Löwdin's method, and our own script averages over energy, so counts and shares are approximate.", "A shell's centre is the mean energy of the middle 80% of its filled states, over all its element's atoms, and its marks are the means around their 10% and 90% points. Its count includes its share of the bonds, so a formally empty shell has one too.", "Energies are from the valence-band top, and states are counted down to −17 eV. A shell may have gaps between its marks, so its centre is a mean and needn't be a level. Weight in a distant band can pull a mark far out, and the centre too.", "The shares of the highest filled and the lowest empty state are means over any states that are degenerate with them. Those within 0.3 eV can differ, since a flatter band nearby can outweigh that state.", "The rest of the states lies in shells that aren't named, such as most elements' outer s, or in no orbital, as between the atoms. Most metals' empty p shells aren't projected on, so their neighbours' counts and shares take in part of that weight.", "These states are calculated without spin–orbit coupling, which would split Bi 6p.", "The remaining notes are on the crystal's structure and ground state.", "Without spin–orbit coupling, the gap in r²SCAN of a compound of Pb, Bi or Po can be far wider than the real one, as it is in PbTe and Bi₂Te₃.", "With spin–orbit coupling a gap in r²SCAN is usually too narrow, so it needn't be nearer the real one than the gap without."], "values": {"filled_shells": {"Bi 6s": {"electrons_per_atom": 1.9, "centre_eV": -9.94, "lower_mark_eV": -13.5, "upper_mark_eV": -3.0}, "Bi 6p": {"electrons_per_atom": 2.2, "centre_eV": null, "lower_mark_eV": null, "upper_mark_eV": -1.8}, "S 3p": {"electrons_per_atom": 4.8, "centre_eV": -2.14, "lower_mark_eV": -4.7, "upper_mark_eV": -0.6}}, "shares_within_0.3_eV_of_the_valence_band_top_percent": {"S 3p": 82, "Bi 6s": 14, "Bi 6p": 2, "the rest": 2}, "shares_within_0.3_eV_of_the_conduction_band_bottom_percent": {"Bi 6p": 66, "S 3p": 14, "Bi 6s": 1, "the rest": 19}, "shares_of_the_highest_filled_state_percent": {"S 3p": 81, "Bi 6s": 15, "Bi 6p": 2, "the rest": 2}, "shares_of_the_lowest_empty_state_percent": {"Bi 6p": 69, "S 3p": 8, "Bi 6s": 1, "the rest": 21}}, "structure": {"cell": {"a": 13.078, "b": 4, "c": 20.615, "beta": 102.74}, "sites": [["Li", "2a", 0, 0, 0], ["Li", "4i", 0.2968, 0, 0.5837], ["Bi", "2c", 0, 0, 0.5], ["Bi", "4i", 0.0863, 0, 0.2334], ["Bi", "4i", 0.24, 0, 0.9122], ["Bi", "4i", 0.3921, 0, 0.3303], ["S", "4i", 0.0471, 0, 0.3736], ["S", "4i", 0.1246, 0, 0.1125], ["S", "4i", 0.2589, 0, 0.7047], ["S", "4i", 0.3461, 0, 0.46], ["S", "4i", 0.3666, 0, 0.0275], ["S", "4i", 0.4408, 0, 0.2046]], "relaxed_in": "r²SCAN", "starting_structure": "a guess, made by putting other elements into another crystal's structure, and relaxing or resizing it with learned potentials"}, "ground_state": {"method": "r²SCAN", "program": "our DFT code", "energy_above_hull_meV_per_atom": 1, "magnetic_order": "none"}, "notes_on_the_results": {"notes": ["Part of Bi 6p lies far down, among the s bands, which pull its lower mark down to −12.1 eV, and can pull its centre too, which comes out at −4.23 eV, so neither is given as a value."]}, "run_times": {"this_property": ["Our DFT code, r²SCAN single point with density of states (22 atoms, 7×7×7 k-mesh, 15×15×15 k-mesh for the density of states): 11 min on 16 vCPUs (Intel Xeon)."]}}